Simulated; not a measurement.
{"formula": "Ba8PdAu2", "space_group": "C2/m", "property": "Bader charges", "method": {"name": "r²SCAN, with Bader's analysis of the density", "program": "our DFT code", "known_error": "In our tests on over 100 crystals, our DFT code's and VASP's mean charges of an element differed by 0.01 e in the median, and by about 0.3 e at most, in perchlorates, where our DFT code's match a calculation with all the electrons."}, "notes": ["Sites are numbered by element in the order of the structure's list, and are given only where an element's atoms differ by 0.05 e or more.", "A Bader charge is not an oxidation state: in a salt it's usually smaller, and in an alloy it also counts how the atoms share the space.", "Our own script averages the atoms' charges, and gives any maximum of the density on a bond between two like atoms of a non-metal or metalloid to those atoms.", "Electrons between the atoms, as in an electride, count as an atom's unless the density has a maximum there.", "The values leave out spin–orbit coupling."], "structure": {"cell": {"a": 22.577, "b": 5.527, "c": 7.846, "beta": 97.85}, "sites": [["Ba", "4i", 0.0782, 0, 0.3691], ["Ba", "4i", 0.1687, 0, 0.9528], ["Ba", "4i", 0.286, 0, 0.6511], ["Ba", "4i", 0.4474, 0, 0.1823], ["Pd", "2a", 0, 0, 0], ["Au", "4i", 0.2918, 0, 0.2396]], "relaxed_in": "r²SCAN", "starting_structure": "a calculated one from the Alexandria database"}, "values": {"mean_charges_e": {"Ba": 0.74, "Pd": -2.05, "Au": -1.94}, "charges_of_unlike_sites_e": {"Ba1": 0.54, "Ba2": 0.94, "Ba3": 0.71, "Ba4": 0.77}, "mean_basin_volumes_Å3": {"Ba": 41.6, "Pd": 50.4, "Au": 50.7}}, "ground_state": {"method": "r²SCAN", "program": "our DFT code", "energy_above_hull_meV_per_atom": 87, "magnetic_order": "none"}, "notes_on_the_results": {"notes": ["The remaining notes are on the crystal's structure and ground state.", "Another structure of this formula, one from Alexandria in space group C2/m too but with its atoms arranged differently, lies 64 meV per atom below the crystal."]}, "run_times": {"this_property": ["Our DFT code, r²SCAN single point with Bader charges (11 atoms, 200 k-points): 32 s on 16 vCPUs (Intel Xeon)."]}}